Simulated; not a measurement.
{"formula": "Li2CdSnS4", "space_group": "Pmn2_1", "property": "Mössbauer parameters", "of": {"nucleus": "119Sn"}, "method": {"name": "r²SCAN", "program": "dft", "known_error": "In our tests its isomer shifts missed 27 measured ones by 0.12 mm/s on average, and its splittings were typically a quarter off, and too large for tin(II)."}, "notes": ["The parameters are for atoms at rest. Velocities are for the γ ray of 23.87 keV. The splitting has the sign of eQVzz, for the excited level's tabulated quadrupole moment Q of −132 mb (Stone, IAEA, INDC(NDS)-0833, 2021).", "The isomer shift is against CaSnO₃ or SnO₂, from the density at the nucleus by a straight line that is fitted to the measured shifts of 27 sites. How well it ranks similar crystals hasn't been tested.", "Spin–orbit coupling is left out, which can move the gradients at and beside Sn. In our tests it moved some heavy elements' by next to nothing, and Bi's in Bi₂Se₃ by over half.", "The remaining notes are on the crystal's structure and ground state.", "The gap in r²SCAN is typically 20 to 30% too narrow, by our tests."], "values": {"sites": {"Sn": {"isomer_shift_mm_per_s": 1.27, "quadrupole_splitting_mm_per_s": 0.04, "Vzz_1e21_V_per_m2": -0.47, "asymmetry": 0.61, "Vzz_axis": "towards a neighbouring S"}}}, "structure": {"cell": {"a": 8, "b": 6.988, "c": 6.536}, "sites": [["Li", "4b", 0.2482, 0.1684, 0], ["Cd", "2a", 0, 0.3419, 0.5], ["Sn", "2a", 0, 0.6698, 0.9977], ["S", "2a", 0, 0.3424, 0.1089], ["S", "2a", 0, 0.6847, 0.63], ["S", "4b", 0.2408, 0.8375, 0.1257]], "relaxed_in": "r²SCAN", "starting_structure": "a measured one from the Crystallography Open Database"}, "ground_state": {"method": "r²SCAN", "program": "dft", "energy_above_hull_meV_per_atom": 0, "magnetic_order": "none"}, "notes_on_the_results": {"notes": ["By Löwdin's projections, Sn's valence shell holds 1.15 s and 1.96 p electrons, of which the p orbital along the axis of Vzz holds 0.65 electrons, and the two across it 0.66 each on average. These counts move charge from anions to cations, so they compare only between sites with like neighbours, and to about 0.03 electron. In our tests an imbalance of under 0.2 electron followed the gradient poorly. In a few test crystals an s electron was worth about +3.6 mm/s of shift, and a p electron −0.4."]}, "run_times": {"this_property": ["r²SCAN single point with electric field gradients (16 atoms, 120 k-points): 22 s on 4 vCPUs (AMD EPYC).", "r²SCAN single point (16 atoms, 120 k-points): 33 s on 4 vCPUs (AMD EPYC).", "Together these used 3.7 vCPU-minutes."]}}